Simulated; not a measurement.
{"series": "Permittivity and gap: perovskite SrMO₃, as a (110) film at 0% biaxial strain", "what_changes": "M", "about": "These values are gathered from the members' own records, and the series may have further members that aren't given here. A pair of members is compared in the methods that have both. The methods disagree on it if two put it in opposite orders, each by more than any stated margin, and it's otherwise too close to tell if one is within that margin. Signs are counted likewise. A percentage is null where the mean size is within the margin. Agreement between methods doesn't show that they're right.", "quantities": [{"quantity": "1000 over the static permittivity normal to the film", "methods_and_checks": [{"for": ["Hf", "Sn", "Zr"], "about": "DFT in VASP at 0 K, in small ordered cells, from structures that the learned potential PET-MAD proposed. Each functional has its own relaxations. A ferroelectric cell's permittivity is that of one frozen domain. So a dopant or strain that makes it more polar can lower it here, and yet raise it at room temperature, by bringing the Curie point nearer. No such permittivity has a check against measurements. Of the checks against measurements that bear on such cells, r²SCAN+rVV10 passed 2 and missed 1, as the members' records say."}, {"for": ["Ti"], "about": "DFT in VASP at 0 K, in small ordered cells, from structures that the learned potential PET-MAD proposed. Each functional has its own relaxations. A ferroelectric cell's permittivity is that of one frozen domain. So a dopant or strain that makes it more polar can lower it here, and yet raise it at room temperature, by bringing the Curie point nearer. No such permittivity has a check against measurements. Of the checks against measurements that bear on such cells, r²SCAN+rVV10 passed 2 and missed 3, as the members' records say. Undoped SrTiO₃ is slightly ferroelectric here in r²SCAN+rVV10 and PBEsol, but not in the LDA, so a change that undoes this can raise its permittivity. The real crystal isn't polar even when cold, because of its ions' quantum motion, which is left out here."}], "agreement": {"margin": 0.6, "all methods": {"on_each_pair's_order": {"agree": 6, "disagree": 0}}, "PBEsol against r²SCAN+rVV10": {"on_each_pair's_order": {"agree": 6, "disagree": 0}, "mean_difference": -2.18, "mean_absolute_difference_as_percent_of_the_mean_size": 10.3}}}, {"quantity": "1000 over the mean static permittivity"}, {"quantity": "the permittivity between fields of ±1 MV/cm normal to the film", "methods_and_checks": [{"for": ["Hf", "Sn", "Zr"], "about": "DFT in VASP at 0 K, in small ordered cells, from structures that the learned potential PET-MAD proposed. Each functional has its own relaxations. For such cells it has no check against measurements."}, {"for": ["Ti"], "about": "DFT in VASP at 0 K, in small ordered cells, from structures that the learned potential PET-MAD proposed. Each functional has its own relaxations. Of the checks against measurements that bear on such cells, r²SCAN+rVV10 passed none and missed 1, as the members' records say."}], "agreement": {"margin": 7.1, "all methods": {"on_each_pair's_order": {"agree": 5, "disagree": 0, "too_close_to_tell": 1}}, "PBEsol against r²SCAN+rVV10": {"on_each_pair's_order": {"agree": 6, "disagree": 0}, "mean_difference": 9.35, "mean_absolute_difference_as_percent_of_the_mean_size": 10.4}}}, {"quantity": "the gap, in eV", "methods_and_checks": ["DFT in VASP at 0 K, in small ordered cells, from structures that the learned potential PET-MAD proposed. Each functional has its own relaxations, but for the hybrids and any G₀W₀, which are on the r²SCAN+rVV10 structures. Of the checks against measurements that bear on such cells, HSE06 passed 1 and missed none, as the members' records say."], "agreement": {"margin": 0.02, "all methods": {"on_each_pair's_order": {"agree": 5, "disagree": 1}}, "PBEsol against r²SCAN+rVV10": {"on_each_pair's_order": {"agree": 5, "disagree": 1}, "mean_difference": -0.52, "mean_absolute_difference_as_percent_of_the_mean_size": 14.7}, "HSE06 against r²SCAN+rVV10": {"on_each_pair's_order": {"agree": 6, "disagree": 0}, "mean_difference": 1.05, "mean_absolute_difference_as_percent_of_the_mean_size": 29.9}, "dielectric-dependent hybrid against r²SCAN+rVV10": {"on_each_pair's_order": {"agree": 6, "disagree": 0}, "mean_difference": 1.4, "mean_absolute_difference_as_percent_of_the_mean_size": 39.7}}}]}